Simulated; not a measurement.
{"property": "cleavage", "host": "CoAl", "host_structure": "B2", "plane": "(1 1 0)", "series": ["The cleavage of B2 CoAl", "The cleavage of B2 crystals on (1 1 0)"], "definition": "The work of separation is the energy to part the crystal at a cut, per unit area, and so is the sum of the two new faces' energies. The rigid one moves the two sides apart with no atom relaxed, and the traction is its slope with the opening. The cut is the one with the lowest relaxed work that was found in the plane's own cell, and the lowest work also counts any wider cell that was searched. Griffith's toughness is the stress intensity at which a sharp mode-I crack on this plane releases the lowest work, by anisotropic elasticity in plane strain. It is given as a range over the directions of the crack's front. It leaves out lattice trapping and plastic flow, so a ductile metal's real toughness is far higher. The z axis is the plane's normal, so a slab's upper face is (1 1 0).", "method": "r²SCAN in VASP 6.6.1 (a patched build), on 16 atoms that are 16.0 Å thick, in a cell of 2.82 × 3.99 Å, with about 12.5 Å of vacuum once they're apart. The learned potential PET-MAD ranked 2 cuts of the plane's own cell, and searched the lowest for other forms, in 34 relaxations from shakes and bursts of heat. It searched 3 doubled cells and the 2×2 one likewise, for reconstructions and stepped cuts, in 550 more. r²SCAN then relaxed the starts that are listed, and every value and structure here is DFT's. No atom was added or removed, and a reconstruction of a longer period would be missed. Proposed forms in which a layer peels off were left out, since in a metastable crystal they begin another phase. So were clean faces on which the search's heat or hard shakes had put an atom on another element's site, or sunk one metal below another, which takes diffusion. The slab's middle, with 4 of its atoms, was held as in the crystal. The rest was relaxed on 72 k-points, and the energy is on 180 k-points, with Methfessel–Paxton smearing of 0.2 eV and, where its faces differ, a dipole correction. A relaxation had that only if the slab has a gap and its two vacuum levels differ by over 1 eV. The closed cell has the same points in the plane, and its cut was opened by lengthening its third vector, with fewer points along that as it opens, which can move the curve's tail by up to 3% of the work. All values are from plane waves to 600 eV and the PAW datasets Co_sv_GW and Al. Stresses were corrected for the basis's Pulay stress. The clean cells were run without spin. PBEsol, RPBE and r²SCAN+rVV10 repeated the key energies, and the traction at r²SCAN's peak, as single points on its structures, strained to their own lattices, but for r²SCAN+rVV10, which is on r²SCAN's. The other functionals had the starting moments of r²SCAN's magnetic states, and tried no others. Bader's charges are from critic2. Neighbours are listed out to 2.98 Å, or to 1.22 times the nearest one's distance if that is more, and gaps are those on the k-mesh. There is no spin–orbit coupling, zero-point motion or temperature.", "known_errors": "The main method missed its check against published measurements, most of them taken from abstracts or at second hand: Griffith's toughness was off by 64% (1.3 MPa√m) at the median of 12 measured planes of metallic crystals, and too low in 9, as plastic flow adds to the real one, and the order was right in 60% of the pairs whose measurements differ by over 30%. The plane of lowest toughness was one that is seen to cleave most readily in 36 of 47 crystals. In a sample of planes, a finer k-mesh or a thicker slab moved the work by under 1%, but by 3% where a face reconstructs deeply. Single points in a second code, our DFT code, on the same structures gave most works within 2%, and all within about 4%. With dispersion a slab still attracts its images: twice the vacuum raised such functionals' works by up to 0.013 J/m², which is 3% of a layered crystal's. A harder search of the wider cells was then added wherever a wider form competes, except in metallic elements, but such a plane may have a still lower one. The traction is that of the cut of the lowest rigid work, and on the learned potential another cut's peak is over 10% lower in 4% of planes.", "doubts": ["Some of these results are doubtful; see the notes after them."], "rigid_work_of_separation_J_per_m2": {"r2SCAN": 5.07, "PBEsol": 5.03, "RPBE": 4.09, "r2SCAN+rVV10": 5.6}, "relaxed_work_of_separation_J_per_m2": {"r2SCAN": 4.86, "PBEsol": 4.8, "RPBE": 3.92, "r2SCAN+rVV10": 5.38}, "agreement_on_the_lowest_work": "The methods span 1.46 J/m², or 31% of their mean size.", "peak_traction_GPa": {"r2SCAN": 38.1, "PBEsol": 35.7, "RPBE": 30.7, "r2SCAN+rVV10": 39.1}, "agreement_on_the_traction": "The methods span 8.4 GPa, or 23% of their mean size.", "opening_at_the_peak_r2SCAN_ang": 0.53, "Griffith_toughness_r2SCAN_MPa_sqrt_m": [1.29, 1.35], "stiffness_along_the_normal_r2SCAN_GPa": 402, "cut": {"bonds_broken_in_the_cell": "4 Co–Al of 2.44 Å, 2 Co–Co of 2.82 Å, 2 Al–Al of 2.82 Å", "outermost_atoms": "1 Co + 1 Al on both faces", "gap_between_its_atomic_planes_ang": 1.99, "bonds_broken_per_nm2": 71.1, "rigid_work_per_broken_bond_r2SCAN_eV": 0.45}, "perfect_crystal_r2SCAN": {"space_group": "Pm-3m (221)", "conventional_cell_to_which_the_indices_refer": {"a_ang": 2.82}, "atoms": [{"element": "Co", "neighbours_ang": "8 Al at 2.442, 6 Co at 2.820", "bader_charge_e": -2.04}, {"element": "Al", "neighbours_ang": "8 Co at 2.442, 6 Al at 2.820", "bader_charge_e": 2.04}]}, "rigid_opening_r2SCAN": {"columns": ["opening_ang", "energy_J_per_m2", "traction_GPa"], "rows": ["0 | 0.0 | 0.07", "0.15 | 0.17 | 21.2", "0.3 | 0.584 | 32.8", "0.45 | 1.117 | 37.5", "0.53 | 1.42 | 38.1", "0.6 | 1.686 | 37.7", "0.8 | 2.407 | 34.3", "1.05 | 3.164 | 26.2", "1.4 | 3.907 | 17.1", "1.9 | 4.526 | 8.79", "2.6 | 4.89 | 2.85", "3.6 | 5.034 | 0.71", "apart | 5.074 | –"]}, "starts_on_the_coarser_mesh_r2SCAN": [{"start": "the rigid cut", "work_J_per_m2": 4.86, "ended": "as the one given"}, {"start": "a shake of the best", "work_J_per_m2": 4.86}], "relaxed_slab_r2SCAN": {"work_function_eV": 4.94, "outermost_atoms_of_either_face": [{"element": "Al", "depth_ang": 0.0, "moved_outwards_ang": 0.1, "moved_sideways_ang": 0.0, "neighbours_ang": "4 Co at 2.449, 2 Co at 2.542, 2 Al at 2.820, 2 Al at 2.882", "bader_charge_e": 1.54}, {"element": "Co", "depth_ang": 0.18, "moved_outwards_ang": -0.08, "moved_sideways_ang": 0.0, "neighbours_ang": "2 Al at 2.365, 4 Al at 2.449, 2 Co at 2.777, 2 Co at 2.820", "bader_charge_e": -1.86}, {"element": "Al", "depth_ang": 2.08, "moved_outwards_ang": 0.01, "moved_sideways_ang": 0.0, "neighbours_ang": "2 Co at 2.365, 4 Co at 2.442, 2 Co at 2.463, 4 Al at 2.820, 2 Al at 2.882", "bader_charge_e": 2.04}, {"element": "Co", "depth_ang": 2.12, "moved_outwards_ang": -0.02, "moved_sideways_ang": 0.0, "neighbours_ang": "2 Al at 2.415, 4 Al at 2.442, 2 Al at 2.542, 2 Co at 2.777, 4 Co at 2.817", "bader_charge_e": -1.8}], "structure": {"cell_ang": [[2.82, 0.0, 0.0], [0.0, 3.988, 0.0], [0.0, 0.0, 26.5]], "atoms_ang": ["Co 0.000 3.988 6.331", "Al -1.410 1.994 6.149", "Co 0.000 5.982 8.264", "Al -1.410 3.988 8.230", "Co 0.000 7.976 10.249", "Al -1.410 5.982 10.226", "Co 0.000 9.969 12.232", "Al -1.410 7.976 12.232", "Co 0.000 11.963 14.226", "Al -1.410 9.969 14.226", "Co 0.000 13.957 16.208", "Al -1.410 11.963 16.232", "Co 0.000 15.951 18.193", "Al -1.410 13.957 18.227", "Co 0.000 17.945 20.126", "Al -1.410 15.951 20.308"]}}, "notes_on_the_results": {"doubts": ["So no moments are included. "]}, "run_times": ["r²SCAN relaxation of the crystal, in VASP (2 atoms): 185 s on 16 vCPUs (Intel Xeon).", "a search of cuts and their faces on the learned potential PET-MAD (16 atoms): 81 s on 16 vCPUs (Intel Xeon).", "r²SCAN relaxation of a slab, in VASP (16 atoms): 1,832 s on 16 vCPUs (AMD EPYC).", "r²SCAN relaxation of a slab, from a shake, in VASP (16 atoms): 2,236 s on 16 vCPUs (AMD EPYC).", "r²SCAN single point of the closed cell, in VASP (16 atoms): 893 s on 16 vCPUs (AMD EPYC).", "r²SCAN single point of a slab, in VASP, 2 runs (16 atoms): 743 to 783 s each on 16 vCPUs (AMD EPYC, Intel Xeon).", "r²SCAN single point of a partly opened cut, in VASP, 11 runs (16 atoms): 604 to 1,212 s each on 16 vCPUs (AMD EPYC, Intel Xeon).", "PBEsol relaxation of the crystal, in VASP (2 atoms): 27 s on 16 vCPUs (Intel Xeon).", "PBEsol single point of the closed cell, in VASP (16 atoms): 263 s on 16 vCPUs (AMD EPYC).", "PBEsol single point of a slab, in VASP, 2 runs (16 atoms): 457 to 466 s each on 16 vCPUs (AMD EPYC).", "PBEsol single point of a partly opened cut, in VASP (16 atoms): 460 s on 16 vCPUs (AMD EPYC).", "RPBE relaxation of the crystal, in VASP (2 atoms): 32 s on 16 vCPUs (Intel Xeon).", "RPBE single point of the closed cell, in VASP (16 atoms): 260 s on 16 vCPUs (AMD EPYC).", "RPBE single point of a slab, in VASP, 2 runs (16 atoms): 334 to 411 s each on 16 vCPUs (AMD EPYC, Intel Xeon).", "RPBE single point of a partly opened cut, in VASP (16 atoms): 329 s on 16 vCPUs (AMD EPYC).", "r²SCAN+rVV10 single point of the closed cell, in VASP (16 atoms): 443 s on 16 vCPUs (AMD EPYC).", "r²SCAN+rVV10 single point of a slab, in VASP, 2 runs (16 atoms): 1,058 to 1,070 s each on 16 vCPUs (Intel Xeon).", "r²SCAN+rVV10 single point of a partly opened cut, in VASP (16 atoms): 888 s on 16 vCPUs (Intel Xeon).", "a search of faces in a wider cell on the learned potential PET-MAD, 4 runs (32 to 64 atoms): 231 to 1,252 s each on 16 vCPUs (AMD EPYC, Intel Xeon).", "r²SCAN phonons and stiffness of the unstrained crystal, in VASP (32 atoms): 1,684 s on 32 vCPUs (AMD EPYC)."]}